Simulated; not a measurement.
{"formula": "C10H4Cl8N2Zn", "space_group": "P4_2nm", "property": "refractive index and optical absorption", "method": {"name": "r²SCAN+rVV10 by independent particles, moved to HSE06's gap, without excitons, local fields, phonons or spin–orbit coupling", "program": "dft", "known_error": "In our tests on three crystals of molecules or rare-gas atoms the refractive index was 6 to 9% too high, partly because their relaxed cells are denser than the measured ones."}, "notes": ["The onsets rest on HSE06's gap, which is too narrow in such crystals, and leave out excitons, which lower a real edge and so take back much of that error, or reverse it. In our two tests, that gap lay 0.3 and 0.4 eV above the measured edge of absorption.", "Coordinates of k are in the reciprocal axes of the conventional cell.", "The remaining notes are on the crystal's structure and ground state.", "In a crystal of molecules, the gap in r²SCAN+rVV10 was typically 35 to 45% narrower than by G₀W₀ in our tests."], "values": {"refractive_index_at_long_wavelengths": 1.81, "electronic_permittivity": 3.27, "refractive_index_at_589_nm": 1.86, "refractive_index_at_589_nm_by_polarisation": {"across c": 1.88, "along c": 1.81}, "birefringence_at_long_wavelengths": 0.066, "birefringence_at_589_nm": 0.075, "abbe_number": 23, "onset_of_direct_absorption_at_1_per_μm_eV": 4.41, "onset_above_band_gap_eV": 0.02, "onset_of_direct_absorption_at_10_per_μm_eV": 4.66, "direct_absorption_at_589_nm_per_μm": 0, "efficiency_of_an_ideal_solar_cell_0.5_μm_thick_by_direct_absorption_percent": 0.0}, "structure": {"cell": {"a": 12.346, "c": 5.228}, "sites": [["Zn", "2a", 0, 0, 0.0014], ["C", "4c", 0.2004, 0.2004, 0.3691], ["C", "8d", 0.054, 0.1865, 0.6705], ["C", "8d", 0.1053, 0.2423, 0.4753], ["N", "4c", 0.0934, 0.0934, 0.7619], ["H", "8d", 0.0208, 0.7838, 0.7532], ["Cl", "4c", 0.2616, 0.2616, 0.1162], ["Cl", "4c", 0.3857, 0.3857, 0.6801], ["Cl", "8d", 0.0484, 0.3588, 0.3598]], "relaxed_in": "r²SCAN+rVV10", "starting_structure": "a measured one from the Crystallography Open Database"}, "ground_state": {"method": "r²SCAN+rVV10", "program": "dft", "energy_above_hull_meV_per_atom": 176, "magnetic_order": "none"}, "notes_on_the_results": {"notes": ["Every transition is moved up by 0.84 eV, which makes the least direct gap 4.41 eV, as in HSE06. The band gap in HSE06 is 4.39 eV, and without phonons nothing is absorbed between the two.", "The transition across r²SCAN+rVV10's least direct gap, at a point near k = (0.33, 0.33, 0.5), is weak: its Kane energy 2|p|²/m is 0.36 eV, as a mean over polarisations (0.54 across c and 0.00 along c). That is summed over the 2 transitions within about 0.03 eV of the lowest. The first transition at that point whose mean Kane energy is 1 eV or more lies 0.32 eV higher.", "Some polarisation reaches 1 per μm at 4.41 eV, and at 4.69 eV all of them do, a spread of 0.28 eV. By axis, it is first reached at 4.41 eV across c and 4.69 eV along c.", "Up to 11 eV, the mean ε₂, smoothed by 0.1 eV, has peaks of 5.0 at 5.3 eV, 3.2 at 5.9 eV, 1.7 at 7.1 eV and 1.9 at 8.7 eV."]}, "run_times": {"this_property": ["HSE06 single point with band energies (50 atoms, 8 k-points, bands at 3 k-points): 51 s on 32 vCPUs (Intel Xeon).", "r²SCAN+rVV10 single point with independent-particle optics (50 atoms, 24 k-points, 12-point k-mesh for the optics, 285 bands, k·p interpolation between the k-points): 64 s on 16 vCPUs (Intel Xeon).", "r²SCAN+rVV10 single point with independent-particle optics (50 atoms, 24 k-points, 1 k-point for the optics, 91 empty bands): 63 s on 16 vCPUs (Intel Xeon).", "Together these used 61 vCPU-minutes."]}}